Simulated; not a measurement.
{"formula": "Pt12AuSb3", "space_group": "P4/mmm", "property": "Mössbauer parameters", "of": {"nucleus": "197Au"}, "method": {"name": "r²SCAN", "program": "dft", "known_error": "Those of linear gold(I) were 11 to 38% too small, and those of square-planar gold(III) up to 1.9 mm/s off, most of all where the measured one is near zero."}, "notes": ["Spin–orbit coupling is left out, which can move the gradients at and beside Pt, Au and Sb. In our tests it moved some heavy elements' by next to nothing, and Bi's in Bi₂Se₃ by over half."], "values": {"sites": {"Au": {"isomer_shift_mm_per_s": null, "quadrupole_splitting_mm_per_s": 0.67, "Vzz_1e21_V_per_m2": 6.33, "asymmetry": 0, "Vzz_axis": "along c"}}}, "structure": {"cell": {"a": 4.028, "c": 16.252}, "sites": [["Pt", "1a", 0, 0, 0], ["Pt", "1b", 0, 0, 0.5], ["Pt", "2g", 0, 0, 0.2574], ["Pt", "4i", 0, 0.5, 0.1237], ["Pt", "4i", 0, 0.5, 0.3776], ["Au", "1c", 0.5, 0.5, 0], ["Sb", "1d", 0.5, 0.5, 0.5], ["Sb", "2h", 0.5, 0.5, 0.235]], "relaxed_in": "r²SCAN", "starting_structure": "a calculated one from the Alexandria database"}, "ground_state": {"method": "r²SCAN", "program": "dft", "energy_above_hull_meV_per_atom": 70, "magnetic_order": "none"}, "notes_on_the_results": {"notes": ["The parameters are for atoms at rest. Velocities are for the γ ray of 77.3 keV. The splitting has the sign of eQVzz, for the ground level's tabulated quadrupole moment Q of +547 mb (Stone, IAEA, INDC(NDS)-0833, 2021).", "At Au the isomer shift comes out as −0.30 mm/s.", "By Löwdin's projections in the DFT code, Au's d orbitals hold 9.70 electrons, and dxy + dx²−y² − (dxz + dyz)/2 − dz² is +0.01, with z along the axis of Vzz. These counts move charge from anions to cations, so they compare only between sites with like neighbours, and to about 0.03 electron. A positive imbalance makes Vzz more positive, but uneven p orbitals, which aren't counted, often outweigh it.", "The isomer shift is against a source in Pt, from the density at the nucleus by a straight line that is fitted to the measured shifts of 12 sites. It misses those by nearly a fifth of their range, so the shift isn't given as a value."]}, "run_times": {"this_property": ["r²SCAN single point with electric field gradients (16 atoms, 726 k-points): 94 s on 4 vCPUs (Intel Xeon).", "r²SCAN single point with electric field gradients on a coarser k-mesh as a check (16 atoms, 324 k-points): 29 s on 4 vCPUs (Intel Xeon).", "r²SCAN single point (16 atoms, 864 k-points): 46 s on 16 vCPUs (Intel Xeon).", "Together these used 20 vCPU-minutes."]}}